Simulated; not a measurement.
{"material": "ScB₂ on Si(111)", "family": "metallic compounds on silicon and germanium", "design": {"semiconductor": "Si", "face": "(111)", "contact": "ScB2"}, "name": "ScB₂ on Si(111)", "semiconductor": "Si", "semiconductor_face": "(111)", "contact": "ScB2", "contact_structure": "relaxed from COD 1510831", "contact_space_group": "P6/mmm", "spin": "none, so any magnetic order is left out", "terminating_element": null, "segregated_element": null, "method": "Periodic cells of alternating semiconductor and contact, each with two interfaces and its own orientation of the contact, which takes the strain. The learned potential PET-MAD chose each cell's endings and arrangement. Our DFT code then relaxed all but the semiconductor's middle in r²SCAN (PAW, 480 eV). A barrier joins r²SCAN's Fermi level to the bulk's HSE06 band edges through the electrostatic potential in that middle, with spin–orbit coupling in the valence edge. It and the interface energy are means of the cell's two interfaces. The interface energy is against the bulk semiconductor and the strained contact, whose strain energy is the learned potential's, at the chemical potentials given, which are in the middle of any range that is left free, and against the pure element for any added atoms. That with no reservoir has each cell at the potentials that favour it least, of those that the two crystals allow. A relaxation has settled once its forces are under 0.12 eV/Å and the next step promises under 0.03 eV, or once they are under 0.35 eV/Å and two steps have gained under 0.03 eV.", "check_against_measurements": {"summary": "This method failed its comparison with measurements on such contacts. Against published barriers of 12 compound contacts on Si and Ge, half of them sputtered nitrides and most with one reading, it was 0.30 eV off (root mean square). The difference between two contacts was 0.36 eV off, which is worse than the 0.26 eV of predicting none, and had the right sign in only 7 of 18 pairs that differ by 0.2 eV or more. Three of the nitrides, including the worst miss, had an amorphous layer at the interface, which the calculation lacks, but it fails without them too. SiGe and interface energies are unchecked. So these values are this method's, and aren't known to be a real contact's.", "properties": {}}, "notes": ["with one cell, the barrier is that of the arrangement found, and another search could give a different one", "every interface is clean and at 0 K; the search lets the outer 3 to 4 Å of each crystal mix, which for a reactive metal can take up most or all of the contact, as that may be only 11 Å thick", "the search is short and can miss the lowest arrangement, and the barriers have no image lowering or band bending", "the k-mesh is shifted to leave out the zone's centre, so states at a band's very edge aren't sampled; a negative barrier means that the Fermi level lies in the band, and its size is rough", "VASP supplied the band edges' small steps from the k-mesh to the true extrema, and the spin–orbit shift"], "electron_barrier_eV": 0.23, "hole_barrier_eV": 0.89, "hse06_band_gap_eV": 1.12, "interface_energy_J_per_m2": 1.2, "interface_energy_with_no_reservoir_J_per_m2": 2.44, "values_are": "means over the cells", "cells_without_a_result": 0, "barrier_standard_error_eV": 0.14, "barrier_standard_error_is": "from the 0.14 eV by which such a contact's cells usually scatter", "chemical_potentials_against_the_elements_eV": {"Si": 0.0, "Sc": -1.37, "B": -0.69}, "cells": [{"contact_face": "(0001)", "contact_strains_percent": [1.8, 1.8], "area_angstrom2": 115.3, "formula": "B104Sc65Si144", "electron_barrier_eV": 0.23, "hole_barrier_eV": 0.89, "interface_energy_J_per_m2": 1.2, "k_mesh": [4, 4, 1], "largest_force_eV_per_angstrom": 0.085, "relaxation_settled": true, "thickest_mixed_layer_angstrom": 0.0, "contact_atoms": 169, "contact_atoms_over_3.6_angstrom_from_the_semiconductors": 143, "structure_from_the_learned_potential": {"lattice_angstrom": [[11.539, 0.0, 0.0], [-5.77, 9.993, 0.0], [7.382, -3.238, 41.395]], "species": ["B", "B", "B", "B", "B", "B", "B", "B", "B", "B", "B", "B", "B", "B", "B", "B", "B", "B", "B", "B", "B", "B", "B", "B", "B", "B", "Sc", "Sc", "Sc", "Sc", "Sc", "Sc", "Sc", "Sc", "Sc", "Sc", "Sc", "Sc", "Sc", "Si", "Si", "Si", "Si", "Si", "Si", "Si", "Si", "Si", "Si", "Si", "Si", "Si", "Si", "Si", "Si", "Si", "Si", "Si", "Si", "Si", "Si", "Si", "Si", "Si", "Si", "Si", "Si", "Si", "Si", "Si", "Si", "Si", "Si", "Si", "Si", "Si", "Si", "Si", "Si", "Si", "Si", "Si", "Si", "Si", "Si", "Si", "Si", "Si", "Si", "Si", "Si", "Si", "Si", "Si", "Si", "Si", "Si", "Si", "Si", "Si", "Si", "Si", "Si", "Si", "Si", "Si", "Si", "Si", "Si", "Si", "Si", "Si", "Si", "Si", "Si", "Si", "Si", "Si", "Si", "Si", "Si", "Si", "Si", "Si", "Si", "Si", "Si", "Si", "Si", "Si", "Si", "Si", "Si", "Si", "Si", "Si", "Si", "Si", "Si", "Si", "Si", "Si", "Si", "Si", "Si", "Si", "Si", "Si", "Si", "Si", "Si", "Si", "Si", "Si", "Si", "Si", "Si", "Si", "Si", "Si", "Si", "Si", "Si", "Si", "Si", "Si", "Si", "Si", "Si", "Si", "Si", "Si", "Si", "Si", "Si", "Si", "Si", "Si", "Si", "Si", "Si", "Si", "Si", "Sc", "Sc", "Sc", "Sc", "Sc", "Sc", "Sc", "Sc", "Sc", "Sc", "Sc", "Sc", "Sc", "B", "B", "B", "B", "B", "B", "B", "B", "B", "B", "B", "B", "B", "B", "B", "B", "B", "B", "B", "B", "B", "B", "B", "B", "B", "B", "Sc", "Sc", "Sc", "Sc", "Sc", "Sc", "Sc", "Sc", "Sc", "Sc", "Sc", "Sc", "Sc", "B", "B", "B", "B", "B", "B", "B", "B", "B", "B", "B", "B", "B", "B", "B", "B", "B", "B", "B", "B", "B", "B", "B", "B", "B", "B", "Sc", "Sc", "Sc", "Sc", "Sc", "Sc", "Sc", "Sc", "Sc", "Sc", "Sc", "Sc", "Sc", "B", "B", "B", "B", "B", "B", "B", "B", "B", "B", "B", "B", "B", "B", "B", "B", "B", "B", "B", "B", "B", "B", "B", "B", "B", "B", "Sc", "Sc", "Sc", "Sc", "Sc", "Sc", "Sc", "Sc", "Sc", "Sc", "Sc", "Sc", "Sc"], "cartesian_positions_angstrom": [[-1.919, 7.771, -15.491], [-3.24, 6.455, -15.462], [-2.396, 9.575, -15.462], [-0.116, 7.284, -15.461], [1.194, 8.571, -15.426], [8.756, 4.676, -15.427], [1.603, 0.074, -15.426], [0.347, 5.474, -15.409], [6.498, 6.958, -15.409], [4.708, 0.889, -15.407], [5.185, 5.703, -15.396], [2.093, 4.963, -15.396], [4.28, 2.655, -15.395], [6.043, 8.778, -15.389], [-0.999, 4.169, -15.388], [6.514, 0.374, -15.386], [4.279, 9.306, -15.373], [7.852, 1.638, -15.372], [-0.576, 2.378, -15.373], [1.172, 1.864, -15.359], [7.425, 3.406, -15.358], [2.962, 8.05, -15.358], [5.622, 3.933, -15.342], [3.405, 6.228, -15.343], [2.526, 3.161, -15.343], [9.623, 1.109, -15.318], [-3.68, 8.217, -13.87], [-0.655, 9.077, -13.87], [-1.421, 6.027, -13.87], [7.064, 5.206, -13.692], [1.583, 6.842, -13.694], [2.908, 1.28, -13.692], [4.746, 7.473, -13.675], [6.028, 2.153, -13.673], [0.781, 3.704, -13.673], [3.851, 4.442, -13.59], [-0.142, 0.496, -13.59], [9.269, 2.957, -13.588], [2.429, 9.876, -13.587], [5.643, 5.671, -11.433], [4.025, 2.279, -11.431], [1.898, 5.38, -11.431], [0.266, 8.75, -11.426], [-3.841, 9.166, -11.422], [-2.157, 5.398, -11.425], [-0.07, 2.247, -11.419], [3.921, 8.941, -11.42], [7.72, 2.136, -11.42], [-0.081, 6.504, -10.738], [7.611, 6.817, -10.734], [-1.727, 9.997, -10.733], [1.981, 3.205, -10.619], [5.87, 3.438, -10.62], [3.721, 6.689, -10.617], [9.566, 3.278, -10.479], [-0.0, 0.077, -10.482], [2.011, 9.966, -10.478], [-0.031, 6.613, -8.325], [-3.868, 6.723, -8.323], [-1.853, 9.99, -8.322], [1.935, 3.305, -8.252], [5.8, 3.355, -8.252], [3.823, 6.674, -8.25], [9.589, 3.326, -8.161], [0.018, 0.035, -8.163], [1.952, 9.971, -8.159], [-1.917, 7.774, -7.498], [3.852, 4.443, -7.478], [0.009, 4.423, -7.466], [5.791, 1.128, -7.465], [5.755, 7.782, -7.465], [7.684, 4.505, -7.463], [1.883, 7.731, -7.464], [1.99, 1.097, -7.464], [9.623, 1.112, -7.413], [7.693, 4.442, -5.104], [5.77, 7.773, -5.104], [9.616, 1.11, -5.104], [0.0, 4.442, -5.104], [-1.923, 7.773, -5.104], [1.923, 1.11, -5.104], [3.846, 4.442, -5.104], [1.923, 7.773, -5.104], [5.77, 1.11, -5.104], [-1.923, 5.552, -4.318], [-3.846, 8.883, -4.318], [0.0, 2.221, -4.318], [1.923, 5.552, -4.318], [0.0, 8.883, -4.318], [3.846, 2.221, -4.318], [5.77, 5.552, -4.318], [3.846, 8.883, -4.318], [7.693, 2.221, -4.318], [-1.923, 5.552, -1.963], [-3.846, 8.883, -1.963], [0.0, 2.221, -1.963], [1.923, 5.552, -1.963], [0.0, 8.883, -1.963], [3.846, 2.221, -1.963], [5.77, 5.552, -1.963], [3.846, 8.883, -1.963], [7.693, 2.221, -1.963], [0.0, 6.662, -1.178], [-1.923, 9.993, -1.178], [1.923, 3.331, -1.178], [3.846, 6.662, -1.178], [1.923, 9.993, -1.178], [5.77, 3.331, -1.178], [-3.846, 6.662, -1.178], [0.0, 0.0, -1.178], [-1.923, 3.331, -1.178], [0.0, 6.662, 1.178], [-1.923, 9.993, 1.178], [1.923, 3.331, 1.178], [3.846, 6.662, 1.178], [1.923, 9.993, 1.178], [5.77, 3.331, 1.178], [-3.846, 6.662, 1.178], [5.77, 9.993, 1.178], [-1.923, 3.331, 1.178], [1.923, 7.773, 1.963], [5.77, 1.11, 1.963], [3.846, 4.442, 1.963], [5.77, 7.773, 1.963], [9.616, 1.11, 1.963], [7.693, 4.442, 1.963], [-1.923, 7.773, 1.963], [1.923, 1.11, 1.963], [0.0, 4.442, 1.963], [1.923, 7.773, 4.318], [5.77, 1.11, 4.318], [3.846, 4.442, 4.318], [5.77, 7.773, 4.318], [9.616, 1.11, 4.318], [7.693, 4.442, 4.318], [-1.923, 7.773, 4.318], [1.923, 1.11, 4.318], [0.0, 4.442, 4.318], [3.846, 8.883, 5.104], [7.693, 2.221, 5.104], [5.77, 5.552, 5.104], [-3.846, 8.883, 5.104], [0.0, 2.221, 5.104], [-1.923, 5.552, 5.104], [0.0, 8.883, 5.104], [3.846, 2.221, 5.104], [1.923, 5.552, 5.104], [7.686, 2.221, 7.414], [3.855, 8.819, 7.464], [-0.009, 8.904, 7.465], [3.779, 2.236, 7.463], [-1.885, 5.594, 7.463], [-0.023, 2.207, 7.466], [5.783, 5.542, 7.465], [-3.854, 8.882, 7.477], [1.914, 5.551, 7.497], [5.752, 3.297, 8.162], [7.721, 0.008, 8.161], [9.586, 3.355, 8.162], [3.833, 0.028, 8.249], [-3.825, 6.65, 8.25], [5.738, 9.972, 8.25], [3.864, 6.599, 8.318], [1.854, 3.336, 8.318], [0.029, 6.714, 8.319], [7.746, 0.051, 10.482], [5.77, 3.251, 10.483], [9.532, 3.36, 10.484], [3.789, 0.127, 10.618], [-3.72, 6.636, 10.618], [5.672, 9.886, 10.62], [3.93, 6.502, 10.727], [1.732, 3.327, 10.726], [0.081, 6.823, 10.73], [5.838, 1.079, 11.419], [7.615, 4.384, 11.419], [9.59, 1.193, 11.42], [-0.257, 4.577, 11.421], [2.158, 7.92, 11.424], [3.841, 4.154, 11.423], [5.891, 7.651, 11.426], [-1.899, 7.944, 11.428], [1.745, 1.051, 11.427], [5.905, 2.84, 13.586], [9.103, 3.454, 13.588], [8.035, 0.377, 13.59], [-3.859, 8.885, 13.595], [-0.787, 9.624, 13.676], [6.784, 5.856, 13.676], [-0.265, 1.184, 13.677], [2.855, 2.053, 13.691], [4.472, 8.124, 13.695], [-1.593, 6.488, 13.696], [3.672, 5.111, 13.871], [1.415, 7.302, 13.871], [0.645, 4.251, 13.871], [7.681, 2.223, 15.312], [3.238, 0.172, 15.339], [-3.41, 7.097, 15.34], [5.912, 9.393, 15.341], [4.592, 1.468, 15.354], [-2.967, 5.274, 15.355], [4.109, 9.919, 15.356], [9.452, 1.695, 15.37], [7.255, 4.018, 15.37], [6.34, 0.954, 15.37], [5.49, 4.546, 15.384], [0.994, 9.156, 15.384], [-0.751, 2.958, 15.384], [6.348, 7.622, 15.393], [-2.098, 8.362, 15.392], [1.484, 0.677, 15.392], [5.036, 6.366, 15.405], [1.056, 2.443, 15.405], [-0.352, 7.852, 15.406], [2.777, 8.649, 15.423], [4.161, 3.257, 15.423], [-1.2, 4.755, 15.424], [3.234, 6.869, 15.458], [2.388, 3.749, 15.457], [0.111, 6.041, 15.458], [1.913, 5.554, 15.487], [4.58, 8.136, 17.179], [-3.857, 8.888, 17.158], [-0.308, 1.191, 17.166], [9.009, 3.496, 17.16], [6.804, 5.817, 17.165], [-0.758, 9.663, 17.165], [2.812, 1.958, 17.178], [0.577, 4.26, 17.2], [-1.653, 6.578, 17.179], [8.119, 0.442, 17.16], [5.92, 2.739, 17.159], [3.703, 5.049, 17.2], [1.457, 7.362, 17.201], [2.801, 8.635, 18.933], [5.912, 9.4, 18.925], [9.459, 1.71, 18.927], [7.242, 4.019, 18.926], [5.026, 6.329, 18.931], [3.246, 0.171, 18.926], [1.029, 2.474, 18.932], [-1.196, 4.784, 18.934], [-3.413, 7.095, 18.925], [6.352, 0.944, 18.927], [4.138, 3.247, 18.932], [1.914, 5.555, 18.94], [-0.311, 7.863, 18.932], [3.245, 6.841, 18.937], [6.353, 7.607, 18.929], [4.129, 9.915, 18.928], [7.684, 2.224, 18.923], [5.47, 4.53, 18.928], [-2.083, 8.376, 18.93], [1.469, 0.685, 18.93], [-0.753, 2.988, 18.93], [-2.969, 5.296, 18.927], [1.023, 9.149, 18.93], [4.58, 1.457, 18.927], [2.36, 3.759, 18.937], [0.134, 6.067, 18.938], [4.575, 8.125, 20.698], [-3.856, 8.891, 20.698], [-0.306, 1.201, 20.698], [9.015, 3.508, 20.697], [6.797, 5.817, 20.695], [-0.75, 9.658, 20.699], [2.801, 1.967, 20.698], [0.579, 4.275, 20.702], [-1.639, 6.585, 20.7], [8.127, 0.435, 20.698], [5.911, 2.738, 20.695], [3.688, 5.046, 20.698], [1.466, 7.354, 20.702], [2.798, 8.631, 22.465], [5.909, 9.403, 22.462], [9.462, 1.712, 22.462], [7.245, 4.021, 22.456], [5.019, 6.329, 22.456], [3.249, 0.173, 22.465], [1.026, 2.48, 22.463], [-1.191, 4.792, 22.465], [-3.407, 7.1, 22.463], [6.356, 0.939, 22.463], [4.133, 3.246, 22.456], [1.908, 5.557, 22.464], [-0.305, 7.863, 22.47], [3.24, 6.841, 22.46], [6.35, 7.614, 22.461], [4.133, 9.917, 22.467], [7.69, 2.225, 22.46], [5.465, 4.533, 22.454], [-2.081, 8.378, 22.465], [1.467, 0.688, 22.467], [-0.748, 2.993, 22.467], [-2.964, 5.304, 22.459], [1.027, 9.144, 22.465], [4.577, 1.452, 22.459], [2.353, 3.759, 22.462], [0.136, 6.069, 22.466], [4.564, 8.135, 24.218], [-3.855, 8.902, 24.232], [-0.306, 1.204, 24.239], [9.031, 3.515, 24.218], [6.799, 5.833, 24.196], [-0.743, 9.65, 24.238], [2.796, 1.957, 24.218], [0.572, 4.275, 24.232], [-1.632, 6.597, 24.238], [8.135, 0.43, 24.232], [5.919, 2.73, 24.196], [3.672, 5.044, 24.195], [1.457, 7.354, 24.237]]}, "structure_relaxed_in_r2scan": {"lattice_angstrom": [[11.539, 0.0, 0.0], [-5.77, 9.993, 0.0], [7.382, -3.237, 41.351]], "species": ["B", "B", "B", "B", "B", "B", "B", "B", "B", "B", "B", "B", "B", "B", "B", "B", "B", "B", "B", "B", "B", "B", "B", "B", "B", "B", "Sc", "Sc", "Sc", "Sc", "Sc", "Sc", "Sc", "Sc", "Sc", "Sc", "Sc", "Sc", "Sc", "Si", "Si", "Si", "Si", "Si", "Si", "Si", "Si", "Si", "Si", "Si", "Si", "Si", "Si", "Si", "Si", "Si", "Si", "Si", "Si", "Si", "Si", "Si", "Si", "Si", "Si", "Si", "Si", "Si", "Si", "Si", "Si", "Si", "Si", "Si", "Si", "Si", "Si", "Si", "Si", "Si", "Si", "Si", "Si", "Si", "Si", "Si", "Si", "Si", "Si", "Si", "Si", "Si", "Si", "Si", "Si", "Si", "Si", "Si", "Si", "Si", "Si", "Si", "Si", "Si", "Si", "Si", "Si", "Si", "Si", "Si", "Si", "Si", "Si", "Si", "Si", "Si", "Si", "Si", "Si", "Si", "Si", "Si", "Si", "Si", "Si", "Si", "Si", "Si", "Si", "Si", "Si", "Si", "Si", "Si", "Si", "Si", "Si", "Si", "Si", "Si", "Si", "Si", "Si", "Si", "Si", "Si", "Si", "Si", "Si", "Si", "Si", "Si", "Si", "Si", "Si", "Si", "Si", "Si", "Si", "Si", "Si", "Si", "Si", "Si", "Si", "Si", "Si", "Si", "Si", "Si", "Si", "Si", "Si", "Si", "Si", "Si", "Si", "Si", "Si", "Si", "Si", "Si", "Si", "Sc", "Sc", "Sc", "Sc", "Sc", "Sc", "Sc", "Sc", "Sc", "Sc", "Sc", "Sc", "Sc", "B", "B", "B", "B", "B", "B", "B", "B", "B", "B", "B", "B", "B", "B", "B", "B", "B", "B", "B", "B", "B", "B", "B", "B", "B", "B", "Sc", "Sc", "Sc", "Sc", "Sc", "Sc", "Sc", "Sc", "Sc", "Sc", "Sc", "Sc", "Sc", "B", "B", "B", "B", "B", "B", "B", "B", "B", "B", "B", "B", "B", "B", "B", "B", "B", "B", "B", "B", "B", "B", "B", "B", "B", "B", "Sc", "Sc", "Sc", "Sc", "Sc", "Sc", "Sc", "Sc", "Sc", "Sc", "Sc", "Sc", "Sc", "B", "B", "B", "B", "B", "B", "B", "B", "B", "B", "B", "B", "B", "B", "B", "B", "B", "B", "B", "B", "B", "B", "B", "B", "B", "B", "Sc", "Sc", "Sc", "Sc", "Sc", "Sc", "Sc", "Sc", "Sc", "Sc", "Sc", "Sc", "Sc"], "cartesian_positions_angstrom": [[-1.916, 7.767, -15.443], [-3.241, 6.461, -15.427], [-2.391, 9.571, -15.426], [-0.124, 7.281, -15.429], [1.197, 8.566, -15.413], [8.756, 4.673, -15.413], [1.605, 0.073, -15.412], [0.342, 5.464, -15.399], [6.497, 6.965, -15.398], [4.718, 0.881, -15.397], [5.179, 5.707, -15.396], [2.086, 4.959, -15.398], [4.282, 2.652, -15.397], [6.038, 8.785, -15.375], [-1.005, 4.165, -15.373], [6.519, 0.37, -15.374], [4.28, 9.306, -15.372], [7.855, 1.634, -15.374], [-0.576, 2.374, -15.374], [1.164, 1.862, -15.357], [7.427, 3.402, -15.358], [2.96, 8.055, -15.36], [5.619, 3.926, -15.351], [3.41, 6.226, -15.354], [2.525, 3.161, -15.35], [9.621, 1.109, -15.323], [-3.697, 8.225, -13.871], [-0.635, 9.079, -13.863], [-1.428, 6.001, -13.869], [7.023, 5.193, -13.752], [1.605, 6.814, -13.747], [2.92, 1.307, -13.75], [4.733, 7.462, -13.709], [6.03, 2.161, -13.711], [0.793, 3.69, -13.705], [3.852, 4.438, -13.664], [-0.146, 0.509, -13.635], [9.255, 2.943, -13.64], [2.448, 9.87, -13.634], [5.663, 5.65, -11.43], [3.991, 2.271, -11.427], [1.914, 5.403, -11.431], [0.265, 8.762, -11.398], [-3.828, 9.157, -11.402], [-2.148, 5.411, -11.396], [-0.086, 2.262, -11.44], [3.952, 8.95, -11.446], [7.715, 2.12, -11.441], [-0.077, 6.516, -10.711], [7.605, 6.817, -10.696], [-1.73, 10.0, -10.687], [1.948, 3.224, -10.611], [5.858, 3.406, -10.617], [3.746, 6.705, -10.619], [9.545, 3.274, -10.488], [0.007, 0.101, -10.489], [2.037, 9.966, -10.486], [-0.029, 6.614, -8.313], [-3.869, 6.716, -8.305], [-1.854, 9.993, -8.3], [1.933, 3.305, -8.247], [5.794, 3.351, -8.25], [3.823, 6.675, -8.252], [9.587, 3.32, -8.166], [0.015, 0.036, -8.167], [1.958, 9.972, -8.165], [-1.919, 7.775, -7.493], [3.85, 4.445, -7.48], [0.003, 4.422, -7.467], [5.797, 1.124, -7.463], [5.754, 7.786, -7.465], [7.683, 4.496, -7.462], [1.885, 7.737, -7.463], [1.981, 1.096, -7.461], [9.623, 1.111, -7.412], [7.693, 4.442, -5.104], [5.77, 7.773, -5.104], [9.616, 1.11, -5.104], [0.0, 4.442, -5.104], [-1.923, 7.773, -5.104], [1.923, 1.11, -5.104], [3.846, 4.442, -5.104], [1.923, 7.773, -5.104], [5.77, 1.11, -5.104], [-1.923, 5.552, -4.318], [-3.846, 8.883, -4.318], [0.0, 2.221, -4.318], [1.923, 5.552, -4.318], [0.0, 8.883, -4.318], [3.846, 2.221, -4.318], [5.77, 5.552, -4.318], [3.846, 8.883, -4.318], [7.693, 2.221, -4.318], [-1.923, 5.552, -1.963], [-3.846, 8.883, -1.963], [0.0, 2.221, -1.963], [1.923, 5.552, -1.963], [0.0, 8.883, -1.963], [3.846, 2.221, -1.963], [5.77, 5.552, -1.963], [3.846, 8.883, -1.963], [7.693, 2.221, -1.963], [0.0, 6.662, -1.178], [-1.923, 9.993, -1.178], [1.923, 3.331, -1.178], [3.846, 6.662, -1.178], [1.923, 9.993, -1.178], [5.77, 3.331, -1.178], [-3.846, 6.662, -1.178], [0.0, 0.0, -1.178], [-1.923, 3.331, -1.178], [0.0, 6.662, 1.178], [-1.923, 9.993, 1.178], [1.923, 3.331, 1.178], [3.846, 6.662, 1.178], [1.923, 9.993, 1.178], [5.77, 3.331, 1.178], [-3.846, 6.662, 1.178], [5.77, 9.993, 1.178], [-1.923, 3.331, 1.178], [1.923, 7.773, 1.963], [5.77, 1.11, 1.963], [3.846, 4.442, 1.963], [5.77, 7.773, 1.963], [9.616, 1.11, 1.963], [7.693, 4.442, 1.963], [-1.923, 7.773, 1.963], [1.923, 1.11, 1.963], [0.0, 4.442, 1.963], [1.923, 7.773, 4.318], [5.77, 1.11, 4.318], [3.846, 4.442, 4.318], [5.77, 7.773, 4.318], [9.616, 1.11, 4.318], [7.693, 4.442, 4.318], [-1.923, 7.773, 4.318], [1.923, 1.11, 4.318], [0.0, 4.442, 4.318], [3.846, 8.883, 5.104], [7.693, 2.221, 5.104], [5.77, 5.552, 5.104], [-3.846, 8.883, 5.104], [0.0, 2.221, 5.104], [-1.923, 5.552, 5.104], [0.0, 8.883, 5.104], [3.846, 2.221, 5.104], [1.923, 5.552, 5.104], [7.688, 2.22, 7.414], [3.858, 8.828, 7.463], [-0.0, 8.902, 7.467], [3.791, 2.232, 7.462], [-1.884, 5.587, 7.465], [-0.025, 2.207, 7.465], [5.79, 5.539, 7.467], [-3.85, 8.88, 7.481], [1.921, 5.548, 7.494], [5.756, 3.296, 8.17], [7.724, 0.01, 8.17], [9.583, 3.352, 8.171], [3.838, 0.023, 8.249], [-3.82, 6.652, 8.256], [5.746, 9.973, 8.252], [3.872, 6.608, 8.305], [1.858, 3.33, 8.301], [0.031, 6.71, 8.312], [7.765, 0.054, 10.494], [5.765, 3.23, 10.494], [9.506, 3.361, 10.496], [3.822, 0.108, 10.614], [-3.746, 6.624, 10.624], [5.683, 9.921, 10.619], [3.935, 6.509, 10.697], [1.734, 3.325, 10.69], [0.078, 6.809, 10.709], [5.857, 1.069, 11.448], [7.588, 4.378, 11.453], [9.594, 1.21, 11.448], [-0.258, 4.566, 11.405], [2.147, 7.909, 11.404], [3.832, 4.17, 11.411], [5.875, 7.678, 11.438], [-1.911, 7.923, 11.438], [1.78, 1.061, 11.435], [5.912, 2.824, 13.649], [9.087, 3.457, 13.65], [8.051, 0.392, 13.654], [-3.857, 8.889, 13.677], [-0.797, 9.638, 13.719], [6.802, 5.864, 13.721], [-0.265, 1.172, 13.725], [2.844, 2.027, 13.763], [4.514, 8.133, 13.764], [-1.61, 6.513, 13.76], [3.693, 5.101, 13.884], [1.425, 7.328, 13.884], [0.629, 4.249, 13.878], [7.684, 2.224, 15.34], [3.241, 0.172, 15.365], [-3.415, 7.101, 15.368], [5.916, 9.401, 15.365], [4.601, 1.472, 15.372], [-2.964, 5.272, 15.375], [4.108, 9.924, 15.373], [9.449, 1.699, 15.388], [7.254, 4.022, 15.386], [6.342, 0.96, 15.389], [5.497, 4.542, 15.391], [1.001, 9.163, 15.387], [-0.753, 2.963, 15.39], [6.356, 7.619, 15.41], [-2.09, 8.368, 15.412], [1.484, 0.681, 15.411], [5.038, 6.362, 15.412], [1.046, 2.452, 15.411], [-0.346, 7.863, 15.413], [2.78, 8.654, 15.427], [4.16, 3.261, 15.425], [-1.201, 4.761, 15.427], [3.237, 6.866, 15.442], [2.388, 3.757, 15.441], [0.119, 6.047, 15.443], [1.912, 5.56, 15.457], [4.576, 8.137, 17.189], [-3.857, 8.888, 17.183], [-0.306, 1.192, 17.177], [9.011, 3.493, 17.178], [6.806, 5.816, 17.178], [-0.757, 9.663, 17.177], [2.816, 1.962, 17.188], [0.582, 4.258, 17.206], [-1.652, 6.573, 17.187], [8.117, 0.443, 17.177], [5.922, 2.741, 17.178], [3.705, 5.052, 17.208], [1.454, 7.361, 17.207], [2.799, 8.637, 18.932], [5.909, 9.401, 18.922], [9.457, 1.712, 18.928], [7.24, 4.02, 18.927], [5.023, 6.331, 18.926], [3.243, 0.174, 18.924], [1.028, 2.475, 18.926], [-1.197, 4.784, 18.936], [-3.415, 7.096, 18.925], [6.349, 0.946, 18.928], [4.137, 3.25, 18.932], [1.912, 5.556, 18.931], [-0.312, 7.864, 18.928], [3.247, 6.843, 18.931], [6.354, 7.608, 18.934], [4.129, 9.916, 18.924], [7.684, 2.227, 18.922], [5.47, 4.532, 18.927], [-2.081, 8.375, 18.934], [1.473, 0.688, 18.934], [-0.752, 2.991, 18.925], [-2.968, 5.297, 18.922], [1.023, 9.15, 18.926], [4.581, 1.46, 18.924], [2.362, 3.761, 18.932], [0.136, 6.068, 18.932], [4.575, 8.121, 20.685], [-3.856, 8.889, 20.686], [-0.306, 1.2, 20.684], [9.015, 3.508, 20.686], [6.795, 5.815, 20.687], [-0.748, 9.657, 20.684], [2.803, 1.968, 20.685], [0.583, 4.274, 20.683], [-1.638, 6.582, 20.684], [8.126, 0.433, 20.687], [5.91, 2.739, 20.688], [3.689, 5.045, 20.685], [1.468, 7.35, 20.682], [2.796, 8.63, 22.446], [5.905, 9.402, 22.436], [9.458, 1.714, 22.435], [7.241, 4.022, 22.438], [5.016, 6.328, 22.437], [3.248, 0.174, 22.446], [1.024, 2.482, 22.436], [-1.194, 4.793, 22.447], [-3.41, 7.099, 22.445], [6.354, 0.94, 22.444], [4.131, 3.247, 22.439], [1.907, 5.557, 22.443], [-0.307, 7.863, 22.448], [3.24, 6.84, 22.437], [6.349, 7.614, 22.443], [4.134, 9.915, 22.445], [7.69, 2.225, 22.441], [5.465, 4.533, 22.438], [-2.08, 8.378, 22.442], [1.469, 0.689, 22.447], [-0.747, 2.994, 22.445], [-2.965, 5.306, 22.434], [1.028, 9.144, 22.441], [4.578, 1.452, 22.437], [2.354, 3.759, 22.443], [0.137, 6.069, 22.442], [4.561, 8.128, 24.18], [-3.855, 8.897, 24.192], [-0.305, 1.202, 24.185], [9.029, 3.517, 24.181], [6.795, 5.832, 24.162], [-0.739, 9.646, 24.192], [2.802, 1.953, 24.179], [0.571, 4.274, 24.19], [-1.633, 6.597, 24.191], [8.135, 0.427, 24.192], [5.923, 2.729, 24.162], [3.673, 5.037, 24.16], [1.455, 7.349, 24.191]]}}], "notes_on_the_results": {"notes": ["the search could add or remove atoms at the chemical potentials given, as if from a reservoir, and the interface energy includes what that gained; had the two crystals been their only source, with pure elements left over, the same cells would give 2.44 J/m², or less if those elements reacted in turn"]}, "run_times": ["structure search with the learned potential PET-MAD, 7 runs (88 to 313 atoms): 559 to 1,732 s each on 16 vCPUs (AMD EPYC).", "r²SCAN relaxation in our DFT code (313 atoms): 140 s on 60 vCPUs (Intel Xeon).", "r²SCAN single point in our DFT code (313 atoms): 1,656 s on 60 vCPUs (AMD EPYC)."]}